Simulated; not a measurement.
{"material": "amorphous SiO₂/largely crystalline HfO₂ with an oxide layer of 50% Ca and 50% Ce, at 10.9×10¹⁴ cations/cm²", "family": "thinner and thicker dipole layers between amorphous silica and largely crystalline hafnia", "design": {"dopant": "Ca", "codopant": "Ce", "share": 50, "cations": 12}, "added_cations_1e14_per_cm2": {"Ca": 5.44, "Ce": 5.44}, "method": "Learned potentials made this structure. NEP89 quenched the two films, and PET-MAD relaxed them, and then, with every mass set to 25 u, melted the middle of the stack at 5000 K, held it at 3200 K for 4.5 ps, cooled it to 1400 K in 9 ps and then to 100 K, and relaxed it. r²SCAN at 500 eV (PAW, Γ point, dipole correction) then relaxed it for up to 12 steps, towards 0.12 eV/Å. Atoms tagged 0 stayed where the potentials put them, and those tagged 2 moved as one body. The undoped stacks' and crystalline oxides' values were calculated beforehand in the DFT code, with the same PAW files. A threshold shift is the vacuum step of a blank, which is the same stack with a layer of HfO₂, less this stack's. The blank's layer has as many cations as this one. What HSE06 adds to the blank is taken from a blank with eight. No cell was tested for whether bonds still join the silica to the hafnia.", "check_against_measurements": "At this dose the method failed its check. With La, Al and Y, mean shifts from the blank were 0.37 V off, where predicting no shift gives 0.29, though the three came out in the measured order. From the stack with no layer, which wasn't the check's zero, they were 0.20 V off. The measured values were interpolated or scaled from other doses, and the other elements and quantities are unchecked at this one. No measured shift was compared for Ca. No measured shift was compared for Ce.", "limits": "There is no silicon channel, gate metal or fixed charge, and the layer was put at the interface by hand. The potentials have no explicit long-range electrostatics. PET-MAD's energies favour large dipoles more than r²SCAN's do, so it probably exaggerates differences between layers. The slab's free faces can set its gap. The melt's height is fixed by an assumed volume for each oxide, which the added thickness mostly repeats.", "note": "This is one small glass. Its step scatters from glass to glass by 0.6 to 1.2 V, depending on the layer, so only the mean of many is a prediction. A state's shares are as the DFT code divides it among the atoms, and another division would give other shares.", "zero_of_the_shifts": "The blank only adds HfO₂ to HfO₂, which should shift nothing, yet its vacuum step lies 0.41 ± 0.05 V from that of the stack with no layer, for an unknown cause. So the zero of these shifts is unsure by about that much, and those from the blank were mostly more negative than the measured ones.", "threshold_shift_of_all_cells_V": {"mean": -0.842, "standard_error": 0.06, "cells": 122, "mean_from_the_stack_with_no_layer": -0.416}, "r2SCAN": {"vacuum_step_hafnia_less_silica_eV": -1.015, "slab_gap_eV": 1.339, "highest_filled_state_shares": {"Si": 0.0, "O": 0.93, "Hf": 0.04, "Ca": 0.01, "Ce": 0.02}, "lowest_empty_state_shares": {"Si": 0.0, "O": 0.03, "Hf": 0.0, "Ca": 0.0, "Ce": 0.97}, "threshold_shift_V": -0.438, "largest_force_left_eV_per_angstrom": 0.255, "dopants": {"Ca": {"effective_coordination_number": 5.17, "oxygen_bond_angstrom": 2.367, "share_of_its_oxygens_on_Si": 0.36, "share_of_its_oxygens_on_Hf": 0.5}, "Ce": {"effective_coordination_number": 4.77, "oxygen_bond_angstrom": 2.219, "share_of_its_oxygens_on_Si": 0.23, "share_of_its_oxygens_on_Hf": 0.58}}, "Si_O_Si_bridges": 43, "oxygens_on_one_Si": 10, "O_O_bonds": 0}, "structure_from_the_learned_potentials": {"cell_angstrom": [10.5, 10.5, 30.0], "elements": "Si O Si O O O O O O Si O O Si O O O Si O O O Si O O O Si O O O O O Si O Si Si Si Si Si Si O O O O O Si Si O O O Si O O Si O Si Si O O Si O Si O O O O Si O O O O O Si O O O O Hf O O O O Hf O O Hf O Hf Hf O O O O O Hf O Hf O Hf O Hf Hf Hf O Hf O Hf O Hf O Hf O O Hf O O Hf O Hf O O O O O O Hf Hf Hf Hf O O O O Hf O O O O O O O O O Hf O O Ca O Ce O O O O Ca Ce O O O Ca Ce Ce O O Ca O O Ce O O O Ca O O O Ca Ce", "tags": "110101100111101110000000111110101111000111001001001010011001101110010001122221121222121211112112111212122211222112112211121112211222222211112212111111111111111111111111111111", "positions_angstrom": [[9.073, 6.996, 11.74], [0.968, 2.72, 9.497], [9.562, 9.841, 6.323], [4.942, 0.63, 11.016], [8.583, 8.67, 5.715], [1.913, 4.57, 11.738], [2.585, 0.768, 12.295], [3.155, 3.699, 7.878], [9.185, 4.072, 5.619], [3.408, 4.381, 11.097], [2.806, 0.573, 9.588], [10.186, 2.956, 11.613], [7.896, 8.401, 9.426], [2.905, 9.26, 7.611], [4.142, 8.862, 9.893], [2.842, 1.0, 15.293], [2.796, 9.503, 9.206], [1.441, 1.63, 7.314], [7.373, 2.01, 5.798], [2.531, 6.176, 7.328], [7.741, 3.559, 6.25], [5.068, 5.57, 7.608], [2.299, 7.861, 5.388], [6.284, 1.317, 8.07], [3.375, 1.211, 10.982], [3.552, 2.796, 10.734], [9.348, 9.117, 9.335], [4.621, 4.657, 12.117], [10.024, 8.373, 11.704], [8.574, 0.166, 7.34], [6.143, 9.881, 13.362], [7.752, 3.458, 7.905], [5.348, 9.574, 10.712], [7.303, 2.362, 9.007], [4.383, 1.271, 14.925], [10.226, 1.992, 10.288], [7.122, 0.737, 6.813], [2.515, 6.272, 5.711], [0.587, 4.054, 7.334], [2.916, 7.173, 13.529], [9.704, 2.381, 19.288], [3.486, 5.354, 9.776], [2.121, 0.061, 5.41], [1.067, 1.28, 5.745], [7.344, 7.303, 14.44], [4.037, 5.784, 5.234], [10.129, 0.573, 5.411], [0.028, 0.451, 10.824], [3.575, 5.255, 8.163], [0.416, 9.106, 6.835], [6.561, 2.938, 10.291], [7.108, 8.424, 6.414], [8.075, 6.959, 13.002], [5.492, 5.781, 6.048], [1.964, 9.177, 6.285], [6.795, 9.435, 10.024], [7.053, 0.645, 12.984], [1.657, 3.068, 8.05], [7.347, 8.009, 7.974], [0.372, 4.351, 12.21], [8.138, 7.111, 10.397], [6.373, 9.893, 6.255], [1.446, 8.883, 9.894], [0.405, 4.02, 13.789], [10.495, 9.355, 10.452], [0.985, 2.749, 5.036], [1.237, 5.369, 5.163], [8.789, 1.856, 9.558], [6.233, 7.219, 5.782], [6.572, 4.59, 5.722], [0.334, 4.105, 5.733], [7.08, 8.952, 14.316], [0.744, 2.023, 21.374], [2.379, 8.322, 23.143], [0.616, 3.388, 24.959], [4.128, 7.208, 23.43], [5.874, 5.801, 22.944], [2.337, 0.721, 19.615], [4.056, 1.788, 21.355], [7.632, 0.581, 24.895], [5.658, 5.076, 20.833], [4.124, 3.392, 24.957], [0.622, 0.579, 24.901], [4.122, 1.957, 23.432], [3.053, 2.94, 18.42], [0.628, 7.205, 23.437], [9.114, 6.016, 20.898], [7.62, 3.391, 24.954], [7.784, 4.482, 20.925], [5.987, 6.589, 14.852], [0.382, 9.858, 21.027], [5.522, 8.919, 12.198], [9.37, 4.541, 24.532], [1.378, 4.448, 19.949], [2.479, 2.762, 20.375], [2.366, 0.545, 22.947], [9.582, 0.972, 20.782], [3.755, 4.425, 20.851], [5.696, 8.123, 19.955], [2.37, 4.54, 24.532], [2.413, 6.178, 20.535], [5.872, 3.072, 23.137], [0.45, 9.122, 19.115], [4.12, 5.832, 24.898], [0.618, 1.954, 23.43], [4.134, 8.64, 24.958], [8.108, 3.579, 19.0], [9.297, 5.315, 19.041], [5.873, 4.542, 24.526], [7.628, 8.641, 24.956], [5.878, 8.325, 23.135], [5.798, 0.792, 20.73], [5.609, 6.179, 19.227], [9.371, 5.801, 22.951], [8.589, 6.512, 17.459], [8.551, 7.19, 15.521], [9.381, 9.793, 24.528], [9.382, 8.322, 23.143], [0.368, 2.944, 16.947], [0.864, 10.22, 17.49], [4.726, 2.564, 14.032], [0.633, 8.638, 24.964], [4.284, 6.96, 21.274], [2.569, 10.008, 21.088], [9.806, 1.197, 17.364], [7.623, 1.957, 23.426], [5.881, 9.79, 24.527], [7.537, 7.161, 21.221], [2.628, 6.218, 18.522], [5.875, 0.548, 22.944], [7.619, 5.833, 24.904], [7.628, 7.208, 23.431], [4.125, 0.581, 24.9], [2.369, 3.069, 23.147], [9.376, 0.548, 22.94], [2.364, 5.796, 22.948], [2.219, 8.386, 19.918], [7.651, 1.636, 21.243], [6.912, 9.75, 20.026], [3.912, 4.679, 16.478], [0.622, 5.83, 24.909], [2.379, 9.79, 24.532], [9.29, 10.398, 19.061], [9.37, 3.075, 23.138], [4.349, 6.977, 17.137], [0.638, 9.752, 14.233], [6.298, 2.905, 12.434], [10.359, 5.494, 16.393], [9.992, 5.657, 11.767], [5.211, 1.246, 16.316], [8.72, 10.116, 16.47], [0.344, 8.386, 16.037], [5.065, 3.157, 17.556], [4.828, 10.338, 14.194], [7.342, 7.874, 18.15], [7.72, 4.598, 17.193], [3.24, 10.452, 17.526], [9.252, 3.875, 15.352], [1.562, 4.595, 17.638], [0.524, 6.799, 21.254], [4.54, 9.615, 20.971], [4.197, 5.405, 14.177], [9.641, 1.775, 15.171], [10.168, 7.644, 18.123], [6.986, 10.154, 17.774], [4.93, 8.866, 18.253], [5.41, 1.073, 18.809], [2.748, 8.504, 16.01], [8.943, 10.397, 14.211], [6.058, 3.523, 19.442], [7.85, 1.929, 17.626], [7.656, 3.726, 13.671], [1.202, 1.649, 13.939], [2.692, 9.056, 13.941]]}, "structure_after_r2SCAN": {"cell_angstrom": [10.5, 10.5, 30.0], "elements": "Si O Si O O O O O O Si O O Si O O O Si O O O Si O O O Si O O O O O Si O Si Si Si Si Si Si O O O O O Si Si O O O Si O O Si O Si Si O O Si O Si O O O O Si O O O O O Si O O O O Hf O O O O Hf O O Hf O Hf Hf O O O O O Hf O Hf O Hf O Hf Hf Hf O Hf O Hf O Hf O Hf O O Hf O O Hf O Hf O O O O O O Hf Hf Hf Hf O O O O Hf O O O O O O O O O Hf O O Ca O Ce O O O O Ca Ce O O O Ca Ce Ce O O Ca O O Ce O O O Ca O O O Ca Ce", "tags": "110101100111101110000000111110101111000111001001001010011001101110010001122221121222121211112112111212122211222112112211121112211222222211112212111111111111111111111111111111", "positions_angstrom": [[9.077, 7.15, 11.743], [0.937, 2.753, 9.486], [9.562, 9.841, 6.323], [4.937, 0.755, 10.965], [8.583, 8.67, 5.715], [1.894, 4.68, 11.694], [2.618, 0.936, 12.328], [3.155, 3.699, 7.878], [9.185, 4.072, 5.619], [3.392, 4.499, 11.077], [2.796, 0.667, 9.59], [10.124, 3.125, 11.571], [7.878, 8.479, 9.415], [2.905, 9.26, 7.611], [4.12, 8.957, 9.929], [3.18, 1.455, 15.553], [2.789, 9.593, 9.203], [1.441, 1.63, 7.314], [7.373, 2.01, 5.798], [2.531, 6.176, 7.328], [7.741, 3.559, 6.25], [5.068, 5.57, 7.608], [2.299, 7.861, 5.388], [6.284, 1.317, 8.07], [3.374, 1.337, 10.982], [3.539, 2.92, 10.72], [9.327, 9.203, 9.332], [4.637, 4.853, 12.03], [10.02, 8.524, 11.714], [8.574, 0.166, 7.34], [6.212, 10.182, 13.304], [7.752, 3.458, 7.905], [5.342, 9.7, 10.696], [7.261, 2.389, 9.006], [4.629, 1.603, 14.878], [10.183, 2.09, 10.303], [7.122, 0.737, 6.813], [2.515, 6.272, 5.711], [0.587, 4.054, 7.334], [2.968, 7.433, 13.397], [10.022, 2.886, 19.055], [3.454, 5.444, 9.747], [2.121, 0.061, 5.41], [1.067, 1.28, 5.745], [7.426, 7.685, 14.427], [4.037, 5.784, 5.234], [10.129, 0.573, 5.411], [0.004, 0.558, 10.844], [3.575, 5.255, 8.163], [0.416, 9.106, 6.835], [6.461, 3.081, 10.198], [7.108, 8.424, 6.414], [8.114, 7.169, 13.032], [5.492, 5.781, 6.048], [1.964, 9.177, 6.285], [6.768, 9.526, 9.971], [7.082, 0.946, 12.847], [1.657, 3.068, 8.05], [7.347, 8.009, 7.974], [0.354, 4.494, 12.172], [8.111, 7.223, 10.425], [6.373, 9.893, 6.255], [1.42, 8.997, 9.869], [0.397, 4.226, 13.754], [10.477, 9.475, 10.438], [0.985, 2.749, 5.036], [1.237, 5.369, 5.163], [8.721, 1.9, 9.623], [6.233, 7.219, 5.782], [6.572, 4.59, 5.722], [0.334, 4.105, 5.733], [7.252, 9.328, 14.224], [0.934, 2.705, 21.179], [2.617, 9.081, 22.9], [0.854, 4.147, 24.715], [4.366, 7.967, 23.186], [6.111, 6.56, 22.701], [2.528, 1.468, 19.472], [4.276, 2.499, 21.145], [7.87, 1.34, 24.652], [5.858, 5.628, 20.7], [4.362, 4.151, 24.713], [0.86, 1.338, 24.657], [4.36, 2.716, 23.188], [3.04, 3.776, 18.331], [0.866, 7.964, 23.193], [9.371, 6.614, 20.646], [7.858, 4.15, 24.711], [7.936, 5.14, 20.81], [6.025, 7.071, 14.836], [0.702, 10.463, 20.991], [5.573, 9.139, 12.215], [9.608, 5.3, 24.288], [1.417, 5.16, 20.074], [2.654, 3.461, 20.275], [2.604, 1.304, 22.703], [9.872, 1.529, 20.603], [3.915, 5.13, 20.682], [5.942, 8.745, 19.737], [2.608, 5.299, 24.288], [2.654, 6.848, 20.317], [6.11, 3.832, 22.893], [0.5, 9.38, 19.255], [4.358, 6.591, 24.654], [0.856, 2.714, 23.186], [4.372, 9.399, 24.715], [8.221, 3.897, 19.054], [9.463, 5.582, 18.896], [6.111, 5.301, 24.282], [7.865, 9.4, 24.712], [6.116, 9.084, 22.891], [5.967, 1.592, 20.352], [5.849, 6.68, 19.083], [9.609, 6.56, 22.707], [8.519, 6.841, 17.415], [8.597, 7.585, 15.528], [9.619, 10.552, 24.284], [9.619, 9.082, 22.899], [0.523, 3.292, 16.715], [0.959, 10.487, 17.528], [4.67, 2.728, 13.717], [0.87, 9.397, 24.72], [4.498, 7.687, 21.033], [2.817, 10.712, 20.874], [10.029, 1.515, 17.307], [7.861, 2.716, 23.182], [6.119, 10.549, 24.283], [7.874, 7.868, 20.947], [2.651, 6.693, 18.339], [6.113, 1.307, 22.701], [7.857, 6.592, 24.66], [7.866, 7.967, 23.187], [4.362, 1.34, 24.656], [2.607, 3.828, 22.903], [9.614, 1.307, 22.696], [2.602, 6.556, 22.705], [2.506, 9.114, 19.603], [7.952, 2.353, 20.869], [7.029, 10.496, 19.642], [4.354, 5.077, 16.241], [0.86, 6.589, 24.665], [2.617, 10.549, 24.288], [9.522, 10.812, 19.055], [9.608, 3.834, 22.894], [4.443, 7.371, 17.01], [0.77, 10.156, 14.289], [6.339, 3.164, 12.347], [10.211, 5.823, 16.339], [9.984, 5.811, 11.742], [5.814, 1.859, 15.936], [8.93, 10.46, 16.359], [0.348, 8.804, 16.096], [5.136, 3.618, 17.419], [4.931, 10.589, 14.223], [7.447, 8.405, 18.02], [7.64, 4.916, 17.259], [3.254, 10.682, 17.576], [9.218, 4.12, 15.279], [1.236, 5.065, 17.785], [0.7, 7.664, 20.911], [4.788, 10.341, 20.705], [4.342, 5.808, 14.036], [9.7, 2.072, 15.117], [10.128, 7.914, 18.223], [7.059, 10.652, 17.432], [5.077, 9.316, 18.038], [5.26, 1.627, 18.459], [2.813, 8.796, 15.929], [9.109, 10.764, 14.038], [6.145, 3.817, 19.545], [8.036, 2.222, 17.672], [7.621, 4.064, 13.677], [1.449, 2.002, 14.183], [2.759, 9.304, 13.897]]}, "run_times": ["melt and quench of 2 cells with the learned potential PET-MAD, 64 runs (174 atoms): 2,897 to 6,172 s each on 4 vCPUs (AMD EPYC, Intel Xeon).", "r²SCAN relaxation, 128 runs (174 atoms): 492 to 6,508 s each on 16 vCPUs (AMD EPYC, Intel Xeon).", "HSE06 single point, 3 runs (174 atoms): 1,021 to 1,399 s each on 16 vCPUs (Intel Xeon)."]}